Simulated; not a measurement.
{"formula": "CsMgCl3·6H2O", "space_group": "C2/c", "property": "spontaneous polarisation and its reversal", "method": {"name": "the symmetry of the structure as r²SCAN relaxed it, within 0.03 Å", "program": "dft", "known_error": "A shallow polar well can be lost in this method, as that of SbSI, a real ferroelectric, was in our tests."}, "notes": ["The remaining notes are on the crystal's structure and ground state.", "The gap in r²SCAN is typically 20 to 30% too narrow, by our tests."], "values": {"spontaneous_polarisation_μC_per_cm2": 0}, "structure": {"cell": {"a": 9.462, "b": 9.666, "c": 13.523, "beta": 90.35}, "sites": [["Cs", "4e", 0, 0.4818, 0.25], ["Mg", "4a", 0, 0, 0], ["O", "8f", 0.0842, 0.1887, 0.9623], ["O", "8f", 0.0971, 0.0107, 0.137], ["O", "8f", 0.1805, 0.093, 0.4441], ["H", "8f", 0.0519, 0.2814, 0.9793], ["H", "8f", 0.1244, 0.0708, 0.6748], ["H", "8f", 0.1404, 0.1997, 0.9027], ["H", "8f", 0.146, 0.0891, 0.1669], ["H", "8f", 0.1962, 0.1426, 0.3825], ["H", "8f", 0.2262, 0.4295, 0.5298], ["Cl", "4b", 0, 0.5, 0], ["Cl", "8f", 0.2331, 0.2487, 0.7547]], "relaxed_in": "r²SCAN", "starting_structure": "a measured one from the Crystallography Open Database"}, "ground_state": {"method": "r²SCAN", "program": "dft", "energy_above_hull_meV_per_atom": 0, "magnetic_order": "none"}, "notes_on_the_results": {"notes": ["The polar starting structure relaxes into one that isn't polar, and so has nothing to reverse.", "The remaining notes are on the crystal's structure and ground state.", "The crystal's relaxation began in space group P1 with 46 atoms in the primitive cell, and ended within 0.03 Å of the higher symmetry of space group C2/c."]}}